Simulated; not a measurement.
{"formula": "Cs5AgF", "space_group": "C2/c", "property": "orbital make-up of the electronic states", "method": {"name": "r²SCAN, with Löwdin's projections of the states", "program": "our DFT code", "known_error": "In our tests on 61 crystals, our DFT code and VASP agreed within 0.05 eV on a centre and 1 point on a share nine times in ten, but another choice of orbitals often changes a share by 10 to 60% of itself, and typically moves a centre by 0.1 eV, or by 0.3 for an early metal's d and 0.7 for a metal's p."}, "notes": ["Our DFT code projects the states on free atoms' orbitals, made orthogonal by Löwdin's method, and our own script averages over energy, so counts and shares are approximate.", "The remaining notes are on the crystal's structure and ground state.", "r²SCAN can give a metal moments that are too large, or that the real one lacks, and can choose the wrong order."], "caution": "Some of these results are doubtful; see the notes after them.", "structure": {"cell": {"a": 13.994, "b": 13.411, "c": 13.953, "beta": 119.71}, "sites": [["Cs", "4e", 0, 0.6531, 0.25], ["Cs", "8f", 0.0946, 0.2624, 0.1571], ["Cs", "8f", 0.167, 0.0214, 0.4179], ["Ag", "4c", 0.25, 0.25, 0], ["F", "4e", 0, 0.1364, 0.25]], "relaxed_in": "r²SCAN", "starting_structure": "a calculated one from the Alexandria database"}, "values": {"filled_shells": null, "shares_at_the_fermi_level_percent": null}, "ground_state": {"method": "r²SCAN", "program": "our DFT code", "energy_above_hull_meV_per_atom": 67, "magnetic_order": "ferromagnetic", "kind_of_order_is_decided_in_this_method": false}, "notes_on_the_results": {"notes": ["A run for this analysis departs from the ground state's: a moment differs by 0.38 μB. So one of the two isn't converged, or they are in different states. For that reason its figures, which follow, don't count as the crystal's values. Filled states per atom, of the shells that this analysis covers, with their centre, and in brackets their mean energies around the 10% and the 90% mark: Cs 5p, 6.0 electrons at −10.94 eV (−11.06 to −10.80); Ag 4d, 10.0 electrons at −4.56 eV (−4.58 to −4.54); F 2p, 5.9 electrons at −5.56 eV (−5.97 to −5.54). Energies are from the Fermi level, and states are counted down to −12 eV, or −17 for Cs 5p. A shell may have gaps between its marks, and a little weight in a distant band can pull either one far out.", "A run for this analysis departs from the ground state's: a moment differs by 0.38 μB. So one of the two isn't converged, or they are in different states. For that reason its figures, which follow, don't count as the crystal's values. States at the Fermi level, per eV and per atom of each element: Ag 4d 0.001 and F 2p 0.012. So the states there are 100% in other orbitals. All the states, of both spins, per eV and atom: 0.648 at the Fermi level. Below it they average 0.607 over 0.3 eV and 0.286 over 1.5 eV, and above it 0.734 and 1.110. Within 1.5 eV of the Fermi level, and averaged over about 0.1 eV, that density is highest (1.66) at +1.25 eV. Unaveraged, it is under 0.002, as in a gap or a very light band, from about −1.98 to −0.88 eV. The empty d shell of Cs isn't projected on, though those of Ca, Sr and Ba are. So the other atoms' figures take in part of that weight, and can read up to about a fifth higher than they would beside one of those three.", "The remaining notes are on the crystal's structure and ground state.", "The magnetic order is undecided, since a rougher run with opposed spins, which are slight within the atomic spheres, ended near or below parallel spins and wasn't followed up."]}, "run_times": {"this_property": ["Our DFT code, r²SCAN single point with density of states, 2 runs (14 atoms, 8×8×8 k-mesh for the density of states, spin-polarised): 9.8 min (4×4×4 k-mesh) and 16 min (6×6×6 k-mesh) on 16 vCPUs (Intel Xeon)."]}}